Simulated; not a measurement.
{"formula": "C18H15AgN4O4", "space_group": "P-1", "property": "orbital make-up of the electronic states", "method": {"name": "r²SCAN+rVV10, with Löwdin's projections of the states", "program": "our DFT code", "known_error": "In our tests on 61 crystals, our DFT code and VASP agreed within 0.05 eV on a centre and 1 point on a share nine times in ten, but another choice of orbitals often changes a share by 10 to 60% of itself, and typically moves a centre by 0.1 eV, or by 0.3 for an early metal's d and 0.7 for a metal's p."}, "notes": ["Our DFT code projects the states on free atoms' orbitals, made orthogonal by Löwdin's method, and our own script averages over energy, so counts and shares are approximate.", "A shell's centre is the mean energy of the middle 80% of its filled states, over all its element's atoms, and its marks are the means around their 10% and 90% points. Its count includes its share of the bonds, so a formally empty shell has one too.", "Energies are from the valence-band top, and states are counted down to −12 eV. A shell may have gaps between its marks, so its centre is a mean and needn't be a level. Weight in a distant band can pull a mark far out, and the centre too.", "The shares of the highest filled and the lowest empty state are means over any states that are degenerate with them. Those within 0.3 eV can differ, since a flatter band nearby can outweigh that state.", "The rest of the states lies in shells that aren't named, such as most elements' outer s, or in no orbital, as between the atoms. Most metals' empty p shells aren't projected on, so their neighbours' counts and shares take in part of that weight.", "The remaining notes are on the crystal's structure and ground state.", "r²SCAN+rVV10 puts Cu's and Ag's filled d levels too high, so such a compound's gap is typically 0.6 to 1.1 eV too narrow, and can close."], "caution": "Some of these results are doubtful; see the notes after them.", "structure": {"cell": {"a": 6.231, "b": 7.929, "c": 8.478, "alpha": 75.49, "beta": 82.1, "gamma": 90.38}, "sites": [["Ag", "1a", 0, 0, 0], ["C", "2i", 0.1584, 0.2018, 0.272], ["C", "2i", 0.2019, 0.2992, 0.1093], ["C", "2i", 0.2282, 0.4146, 0.6608], ["C", "2i", 0.3114, 0.7256, 0.1601], ["C", "2i", 0.3057, 0.0826, 0.3422], ["C", "2i", 0.3992, 0.2745, 0.0209], ["C", "2i", 0.4068, 0.4802, 0.7401], ["C", "2i", 0.4514, 0.843, 0.9084], ["C", "2i", 0.4975, 0.9418, 0.7461], ["O", "2i", 0.156, 0.5406, 0.5551], ["O", "2i", 0.1654, 0.261, 0.6978], ["N", "2i", 0.2712, 0.8386, 0.0252], ["N", "2i", 0.4938, 0.3469, 0.8609], ["H", "1g", 0, 0.5, 0.5], ["H", "2i", 0.0082, 0.219, 0.3462], ["H", "2i", 0.0863, 0.3886, 0.0542], ["H", "2i", 0.2048, 0.6939, 0.2759], ["H", "2i", 0.2626, 0.007, 0.4683], ["H", "2i", 0.342, 0.582, 0.7972], ["H", "2i", 0.3849, 0.0368, 0.695], ["H", "2i", 0.4607, 0.4576, 0.3552]], "relaxed_in": "r²SCAN+rVV10", "starting_structure": "a measured one from the Crystallography Open Database"}, "values": {"filled_shells": {"Ag 4d": {"electrons_per_atom": 9.8, "centre_eV": -1.85, "lower_mark_eV": -3.5, "upper_mark_eV": -0.5}, "C 2p": {"electrons_per_atom": 2.7, "centre_eV": -5.52, "lower_mark_eV": -9.9, "upper_mark_eV": -1.3}, "O 2p": {"electrons_per_atom": 4.7, "centre_eV": -3.87, "lower_mark_eV": -8.0, "upper_mark_eV": -1.3}, "N 2p": {"electrons_per_atom": 3.4, "centre_eV": -5.63, "lower_mark_eV": -10.5, "upper_mark_eV": -1.6}, "H 1s": {"electrons_per_atom": 0.7, "centre_eV": -6.43, "lower_mark_eV": -10.3, "upper_mark_eV": -3.7}}, "shares_within_0.3_eV_of_the_valence_band_top_percent": {"Ag 4d": 46, "C 2p": 18, "N 2p": 15, "O 2p": 4, "H 1s": 1, "the rest": 16}, "shares_within_0.3_eV_of_the_conduction_band_bottom_percent": {"C 2p": 83, "N 2p": 10, "H 1s": 1, "the rest": 6}, "shares_of_the_highest_filled_state_percent": {"Ag 4d": 43, "C 2p": 21, "N 2p": 17, "O 2p": 5, "the rest": 15}, "shares_of_the_lowest_empty_state_percent": {"C 2p": 83, "N 2p": 10, "H 1s": 1, "the rest": 6}}, "ground_state": {"method": "r²SCAN+rVV10", "program": "our DFT code", "energy_above_hull_meV_per_atom": 202, "magnetic_order": "none"}, "notes_on_the_results": {"notes": ["What a shell has below the lowest energy that is counted, as in the 2s bands of N, O and F, is left out, so its count can be short. That limit may run through a band here, so the marks and centres of N 2p and H 1s may depend on it.", "The remaining notes are on the crystal's structure and ground state.", "Its volume ends 6% smaller than in the measured structure from which it began. The calculation leaves out thermal and zero-point expansion."]}, "run_times": {"this_property": ["Our DFT code, r²SCAN+rVV10 single point with density of states (42 atoms, 48 k-points, 504-point k-mesh for the density of states): 78 s on 16 vCPUs (AMD EPYC)."]}}